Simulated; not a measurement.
{"formula": "Ca2Ni3SnGe", "space_group": "Pmma", "property": "plasma frequency and Fermi velocity", "method": {"name": "r²SCAN", "program": "The DFT code and BoltzTraP2 26.3.1", "known_error": "In our tests on 28 metals, its plasma frequencies missed the measured ones by 13% in the median and were mostly too high, most of all in the magnets Fe and FeSn, at 1.7 and 2.6 times the measured."}, "notes": ["BoltzTraP2 interpolated the bands from 144 irreducible k-points. The sums over the Fermi surface are at 300 K, without spin–orbit coupling. The plasma frequency is Drude's, unscreened. All electrons are taken to have one mean free path λ, which isn't calculated. Correlations that make electrons heavier are left out."], "structure": {"cell": {"a": 8.977, "b": 4.19, "c": 7.122}, "sites": [["Ca", "2a", 0, 0, 0], ["Ca", "2f", 0.25, 0.5, 0.3309], ["Ni", "2e", 0.25, 0, 0.7069], ["Ni", "4j", 0.0835, 0.5, 0.6616], ["Sn", "2c", 0, 0, 0.5], ["Ge", "2f", 0.25, 0.5, 0.9066]], "relaxed_in": "r²SCAN", "starting_structure": "a calculated one, made by putting other elements into a structure from the Materials Project or the Crystallography Open Database and relaxing it with the learned potential PET-OMat"}, "values": {"plasma_frequency_eV": 2.68, "rms_fermi_velocity_1e5_m_per_s": 3.13, "resistivity_times_mean_free_path_1e-16_ohm_m2": 23.5, "lowest_plasma_frequency_eV": 1.19, "highest_plasma_frequency_eV": 3.31, "resistivity_times_mean_free_path_along_best_axis_1e-16_ohm_m2": 15.5, "resistivity_times_mean_free_path_along_worst_axis_1e-16_ohm_m2": 81.2}, "ground_state": {"method": "r²SCAN", "program": "dft", "energy_above_hull_meV_per_atom": 26, "magnetic_order": "none"}, "notes_on_the_results": {"notes": ["The plasma frequency is 3.31 eV along b, 3.03 along a and 1.19 along c, with a root mean square of 2.68. On their own k-mesh, these sums have 0.54 states per eV and atom at the Fermi level.", "The resistivity times λ is 15.5 × 10⁻¹⁶ Ω m² along b, 19.7 along a and 81.2 along c, with a harmonic mean of 23.5."]}, "run_times": {"this_property": ["r²SCAN single point with band energies, 3 runs (14 atoms, 168 k-points): from 12 s (bands at 60 k-points) to 27 s (bands at 320 k-points) on 16 vCPUs (AMD EPYC), summing to 60 s.", "BoltzTraP2, band interpolation and Boltzmann transport, 2 runs (14 atoms, 8 bands): 3 s (60 irreducible k-points) and 3 s (144 irreducible k-points) on 4 vCPUs (AMD EPYC).", "Together these used 16 vCPU-minutes."]}}